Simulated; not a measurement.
{"formula": "C12H16MoO7P", "space_group": "P-1", "property": "relaxed structure and formation energy", "method": {"name": "r²SCAN+rVV10", "program": "dft", "known_error": "On molecular and organic crystals with hydrogen in our tests, none with a Hubbard U, it put 14 formation energies 0.1 eV per atom below their measured enthalpies, and made volumes 5% too small, on average. Its competing phases and elements may have used any of our builds. Put on one zero, their energies agreed within 0.13 meV per atom in nine of ten, but about one magnetic run in fifty ended in another state."}, "notes": ["The hull is built from a list of measured and predicted phases of these elements, in the same method. Most of those were relaxed by a learned potential and then loosely by DFT, which in a few left the potential's cell as it was.", "In our tests the cohesive energies of 22 transition metals missed by 0.4 eV per atom on average, and a compound carries its elements' errors in proportion.", "The formation energy leaves out zero-point energy, which matters with so much hydrogen.", "The cohesive energy is relative to free atoms, and not to free molecules.", "An organic compound can lie far above the hull and still keep, since its bonds change only over high barriers.", "The groups are judged by their atoms' distances, and leave out bonds to metals.", "A label such as H1 counts that element's sites, in the structure's order.", "The formation energy is relative to bcc Mo, H₂ molecules, graphite, black P (measured enthalpies usually start from red P or else from white P, which lies higher) and O₂ molecules.", "Our list of phases has no other structure of this formula, so none was compared.", "In a crystal of molecules, the gap in r²SCAN+rVV10 was typically 35 to 45% narrower than by G₀W₀ in our tests."], "values": {"formation_energy_eV_per_atom": -0.442, "energy_above_hull_meV_per_atom": 272, "cohesive_energy_eV_per_atom": 4.75, "band_gap_eV": 2.45, "gap_is_direct": true, "least_direct_gap_eV": 2.45, "density_g_per_cm3": 1.9, "volume_Å3_per_atom": 9.41, "magnetic_order": "none", "covalent_groups_of_non_metals_per_formula_unit": {"C3H9O3P": 1, "C7H7O2": 1, "CO": 2}, "dimensions_of_bonding": 0, "is_polar": false, "nearest_neighbours_Å": {"H–C": 1.08, "C–O": 1.17, "C–C": 1.42, "P–O": 1.6, "Mo–C": 1.94}, "neighbours": {"Mo": "7 C (2 at 1.94 to 1.95 and 5 at 2.32 to 2.43 Å, the nearest two 103° apart), 1 P at 2.34 Å and 1 Mo at 3.20 Å [2 more C at 3.11 to 3.12 Å]", "H1, H2, H3, H4, H5, H6, H7, H8, H9, H10, H11, H12, H13, H14, H15 and H16": "1 C at 1.08 to 1.09 Å", "C1 and C2": "1 O at 1.17 Å and 1 Mo at 1.94 to 1.95 Å (O–C–Mo 172 to 174°)", "C3, C4, C5 and C9": "3 H at 1.09 Å and 1 O at 1.43 to 1.45 Å", "C6": "2 O at 1.21 and 1.34 Å and 1 C at 1.46 Å", "C7": "3 C (2 at 1.43 and 1 at 1.46 Å) and 1 Mo at 2.39 Å", "C8, C10, C11 and C12": "1 H at 1.08 Å, 2 C at 1.42 to 1.43 Å (C–C–C 108°) and 1 Mo at 2.32 to 2.43 Å", "P": "3 O (1 at 1.60 and 2 at 1.61 Å) and 1 Mo at 2.34 Å", "O1, O4 and O7": "1 C at 1.44 to 1.45 Å and 1 P at 1.60 to 1.61 Å (C–O–P 120 to 126°)", "O2, O3 and O5": "1 C at 1.17 to 1.21 Å", "O6": "2 C at 1.34 and 1.43 Å (114° apart)"}, "lowest_mixture_of_other_formulas": [{"formula": "CH4", "space_group": "I-43m", "share_of_atoms": 0.372, "formation_energy_eV_per_atom": -0.258, "structure_is_from": "the Materials Project"}, {"formula": "(H3PO4)2·H2O", "space_group": "P2_1/c", "share_of_atoms": 0.257, "formation_energy_eV_per_atom": -1.559, "structure_is_from": "the Materials Project"}, {"formula": "C", "share_of_atoms": 0.25}, {"formula": "MoO2", "space_group": "P2_1/c", "share_of_atoms": 0.081, "formation_energy_eV_per_atom": -2.156, "structure_is_from": "the Materials Project"}, {"formula": "H2O", "space_group": "R-3", "share_of_atoms": 0.041, "formation_energy_eV_per_atom": -1.067, "structure_is_from": "the Materials Project"}], "energy_above_that_mixture_meV_per_atom": 272}, "structure": {"cell": {"a": 7.873, "b": 10.011, "c": 10.513, "alpha": 105.04, "beta": 111.79, "gamma": 102.48}, "sites": [["Mo", "2i", 0.1728, 0.1209, 0.0028], ["H", "2i", -0.014, 0.4062, 0.8352], ["H", "2i", 0.0328, 0.8467, 0.5201], ["H", "2i", 0.0416, 0.4318, 0.419], ["H", "2i", 0.0859, 0.7124, 0.4057], ["H", "2i", 0.2019, 0.4386, 0.596], ["H", "2i", 0.1985, 0.475, 0.0088], ["H", "2i", 0.1882, 0.5581, 0.8763], ["H", "2i", 0.2627, 0.8914, 0.5195], ["H", "2i", 0.2645, 0.5846, 0.535], ["H", "2i", 0.2669, 0.1614, 0.5456], ["H", "2i", 0.3249, 0.118, 0.3221], ["H", "2i", 0.4118, 0.7991, 0.9607], ["H", "2i", 0.4389, 0.3242, 0.7023], ["H", "2i", 0.471, 0.4283, 0.1234], ["H", "2i", 0.5017, 0.0113, 0.1654], ["H", "2i", 0.5054, 0.1671, 0.6581], ["C", "2i", 0.0645, 0.8304, 0.0569], ["C", "2i", 0.0986, 0.933, 0.8476], ["C", "2i", 0.1075, 0.8291, 0.4518], ["C", "2i", 0.1445, 0.4549, 0.8912], ["C", "2i", 0.193, 0.4664, 0.5009], ["C", "2i", 0.2984, 0.4091, 0.3202], ["C", "2i", 0.3685, 0.3052, 0.2457], ["C", "2i", 0.3795, 0.1691, 0.2596], ["C", "2i", 0.3851, 0.2043, 0.6576], ["C", "2i", 0.4497, 0.3306, 0.1498], ["C", "2i", 0.4699, 0.112, 0.1751], ["C", "2i", 0.4856, 0.7884, 0.8922], ["P", "2i", 0.1686, 0.1896, 0.8054], ["O", "2i", 0.0429, 0.885, 0.3356], ["O", "2i", 0.0762, 0.8243, 0.7584], ["O", "2i", 0.1959, 0.7885, 0.0881], ["O", "2i", 0.2311, 0.3613, 0.8266], ["O", "2i", 0.2576, 0.5079, 0.2835], ["O", "2i", 0.2897, 0.3847, 0.4377], ["O", "2i", 0.3209, 0.147, 0.7511]], "relaxed_in": "r²SCAN+rVV10", "before_relaxation": {"source": "a measured one from the Crystallography Open Database", "space_group": "P-1", "cell": {"a": 8.016, "b": 10.387, "c": 10.63, "alpha": 104.2, "beta": 111.76, "gamma": 103.34}, "sites": [["Mo", "2i", 0.1712, 0.121, 0.0035], ["H", "2i", 0.027, 0.4266, 0.8532], ["H", "2i", 0.0319, 0.8209, 0.4866], ["H", "2i", 0.0645, 0.4452, 0.418], ["H", "2i", 0.122, 0.7421, 0.4013], ["H", "2i", 0.1889, 0.4483, 0.5714], ["H", "2i", 0.1975, 0.4614, 0.0028], ["H", "2i", 0.2186, 0.5502, 0.9079], ["H", "2i", 0.235, 0.8993, 0.5066], ["H", "2i", 0.2643, 0.5646, 0.5177], ["H", "2i", 0.2921, 0.1995, 0.585], ["H", "2i", 0.315, 0.1211, 0.3094], ["H", "2i", 0.4356, 0.8085, 0.9506], ["H", "2i", 0.4605, 0.3166, 0.7267], ["H", "2i", 0.4652, 0.3999, 0.1224], ["H", "2i", 0.4806, 0.024, 0.1697], ["H", "2i", 0.4819, 0.1743, 0.6602], ["C", "2i", 0.063, 0.832, 0.053], ["C", "2i", 0.101, 0.944, 0.85], ["C", "2i", 0.111, 0.831, 0.439], ["C", "2i", 0.163, 0.458, 0.906], ["C", "2i", 0.192, 0.467, 0.489], ["C", "2i", 0.29, 0.401, 0.311], ["C", "2i", 0.36, 0.296, 0.243], ["C", "2i", 0.365, 0.165, 0.256], ["C", "2i", 0.395, 0.217, 0.676], ["C", "2i", 0.448, 0.32, 0.151], ["C", "2i", 0.456, 0.11, 0.177], ["C", "2i", 0.496, 0.796, 0.889], ["P", "2i", 0.1716, 0.1965, 0.813], ["O", "2i", 0.031, 0.875, 0.328], ["O", "2i", 0.082, 0.842, 0.757], ["O", "2i", 0.188, 0.791, 0.077], ["O", "2i", 0.233, 0.36, 0.836], ["O", "2i", 0.254, 0.493, 0.27], ["O", "2i", 0.28, 0.3808, 0.4284], ["O", "2i", 0.321, 0.158, 0.76]]}}, "measured": ["Measured at 293 K: a = 8.016 Å, b = 10.387 Å, c = 10.630 Å, α = 104.20°, β = 111.76° and γ = 103.34° (Qiu et al., Acta Crystallographica C, 1996; COD 2005528). The relaxed volume is 6.4% smaller. In the measured cell, the relaxed fractional coordinates put every atom but H within 0.19 Å of its measured place, and every H within 0.44 Å. A measured place of H is often rough, above all where it was found with X-rays, which hardly see H and put it too near the atom that it is bonded to."], "notes_on_the_results": {"notes": ["DFT reaches this structure both by itself and after a learned potential has taken the relaxation's first steps. No distortion of lower symmetry was looked for, except any that an order of spins or orbitals brings, so the crystal may be unstable against one.", "Its volume ends 6% smaller than in the measured structure from which it began. The calculation leaves out thermal and zero-point expansion.", "The strongest bonds, judged by their lengths, form separate Mo₂H₃₂C₂₄P₂O₁₄ groups, and the shortest contact between those is H–H at 2.28 Å. Between atoms other than H it is C–O at 3.08 Å.", "No moments survive from a start with parallel spins.", "The band gap is direct, at the zone-boundary point k = (0.5, −0.5, 0). Here k is in the reciprocal axes of the conventional cell."]}, "run_times": {"relaxation_and_ground_state": ["The learned potential PET-MAD, first guess at the structure, which DFT may not use (74 atoms): 95 s on 4 vCPUs (AMD EPYC).", "r²SCAN+rVV10 single point, 2 runs (74 atoms, 18 k-points, spin-polarised): 15 to 18 s each on 16 vCPUs (AMD EPYC).", "r²SCAN+rVV10 relaxation, 3 runs (74 atoms): from 24 s (60 k-points, 2 steps) to 58 s (12 k-points, 15 steps) on 16 vCPUs, summing to 2.1 min.", "r²SCAN+rVV10 single point with band energies, 3 runs (74 atoms, 18 k-points): from 15 s (bands at 15 k-points) to 28 s (bands at 62 k-points) on 16 vCPUs (AMD EPYC), summing to 69 s.", "Together these used 67 vCPU-minutes."]}}